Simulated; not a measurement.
{"series": "dissociative adsorption, as the reaction changes (crystal: Si; face: (001)-2×1; cover of the other sites: none; a guest atom: with one Ge atom in the nearest like top site that isn't bonded to the site; at the two atoms of one dimer (bare Si and bare Si))", "what_changes": "the reaction", "about": "These values are gathered from the members' own records, and the series may have further members that aren't given here. A pair of members is compared in the methods that have both. The methods disagree on it if two put it in opposite orders, each by more than any stated margin, and it's otherwise too close to tell if one is within that margin. Signs are counted likewise. A percentage is null where the mean size is within the margin. Agreement between methods doesn't show that they're right.", "quantities": [{"quantity": "the barrier from the lowest earlier minimum on the surface to the saddle, in eV", "methods_and_checks": ["Plane-wave PAW DFT on slabs in the DFT code, with no zero-point terms. A learned potential proposed the structures, r²SCAN+rVV10 converged them, and any other method is a single point on those. This sort of step missed our check against measurements. Against 3 measured activation energies of hydrides' and HCl's sticking on Si(001) and Ge(001), with zero-point terms added and the lowest of our mechanisms for each, r²SCAN+rVV10 was off by 0.33 eV on average (98% of their mean size), and too low in each. On the same structures the error was 0.26 eV (77%) in HSE06-D3(BJ), 0.21 eV (62%) in rev-vdW-DF2, 0.19 eV (57%) in RPBE. An apparent activation energy of sticking is only a rough measure of the saddle's energy from the gas. RPBE has no dispersion term, so can put a state that dispersion binds, as it does a large adsorbed molecule, far too high. The methods' agreement is therefore also counted without it."], "members": [{"member": "AsH₃(g) → AsH₂* + H*", "r²SCAN+rVV10": 0.58, "HSE06-D3(BJ)": 0.64, "rev-vdW-DF2": 0.55, "RPBE": 0.53}, {"member": "BH₃(g) → BH₂* + H*", "note": "Its own record lists a doubt. In its lowest product a fragment is also bonded to a further atom of the surface, and other members may have missed such a form.", "r²SCAN+rVV10": 0.08, "HSE06-D3(BJ)": 0.09, "rev-vdW-DF2": 0.08, "RPBE": 0.08}, {"member": "GeH₄(g) → GeH₃* + H*", "r²SCAN+rVV10": 0.42, "HSE06-D3(BJ)": 0.47, "rev-vdW-DF2": 0.44, "RPBE": 0.27}, {"member": "PH₃(g) → PH₂* + H*", "note": "Its own record lists a doubt.", "r²SCAN+rVV10": 0.8, "HSE06-D3(BJ)": 0.87, "rev-vdW-DF2": 0.77, "RPBE": 0.74}, {"member": "SiH₂Cl₂(g) → SiHCl₂* + H*", "note": "Its own record lists a doubt.", "r²SCAN+rVV10": 0.25, "HSE06-D3(BJ)": 0.26, "rev-vdW-DF2": 0.32, "RPBE": 0.2}, {"member": "SiH₃CH₃(g) → SiH₂CH₃* + H*", "r²SCAN+rVV10": 0.36, "HSE06-D3(BJ)": 0.4, "rev-vdW-DF2": 0.42, "RPBE": 0.25}, {"member": "SiH₄(g) → SiH₃* + H*", "r²SCAN+rVV10": 0.26, "HSE06-D3(BJ)": 0.33, "rev-vdW-DF2": 0.35, "RPBE": 0.17}, {"member": "Si₂H₆(g) → Si₂H₅* + H*", "note": "Its own record lists a doubt.", "r²SCAN+rVV10": 0.2, "HSE06-D3(BJ)": 0.25, "rev-vdW-DF2": 0.28, "RPBE": 0.21}], "agreement": {"margin": 0.03, "all methods but RPBE": {"on_each_member's_sign": {"agree": 8, "disagree": 0}, "on_each_pair's_order": {"agree": 25, "disagree": 0, "too_close_to_tell": 3}}, "all methods": {"on_each_member's_sign": {"agree": 8, "disagree": 0}, "on_each_pair's_order": {"agree": 24, "disagree": 1, "too_close_to_tell": 3}}, "HSE06-D3(BJ) against r²SCAN+rVV10": {"on_each_member's_sign": {"agree": 8, "disagree": 0}, "on_each_pair's_order": {"agree": 26, "disagree": 0, "too_close_to_tell": 2}, "mean_difference": 0.045, "mean_absolute_difference_as_percent_of_the_mean_size": 12.2, "mean_absolute_difference_in_changes_between_members_as_percent_of_their_mean_size": 10.3}, "rev-vdW-DF2 against r²SCAN+rVV10": {"on_each_member's_sign": {"agree": 8, "disagree": 0}, "on_each_pair's_order": {"agree": 26, "disagree": 0, "too_close_to_tell": 2}, "mean_difference": 0.0325, "mean_absolute_difference_as_percent_of_the_mean_size": 12.9, "mean_absolute_difference_in_changes_between_members_as_percent_of_their_mean_size": 21.7}, "RPBE against r²SCAN+rVV10": {"on_each_member's_sign": {"agree": 8, "disagree": 0}, "on_each_pair's_order": {"agree": 24, "disagree": 1, "too_close_to_tell": 3}, "mean_difference": -0.0625, "mean_absolute_difference_as_percent_of_the_mean_size": 17.6, "mean_absolute_difference_in_changes_between_members_as_percent_of_their_mean_size": 23.8}}}, {"quantity": "the largest rise on the whole way from the reactants to the products, any desorption included, in eV", "methods_and_checks": ["Plane-wave PAW DFT on slabs in the DFT code, with no zero-point terms. A learned potential proposed the structures, r²SCAN+rVV10 converged them, and any other method is a single point on those. This sort of step missed our check against measurements. Against 3 measured activation energies of hydrides' and HCl's sticking on Si(001) and Ge(001), with zero-point terms added and the lowest of our mechanisms for each, r²SCAN+rVV10 was off by 0.33 eV on average (98% of their mean size), and too low in each. On the same structures the error was 0.26 eV (77%) in HSE06-D3(BJ), 0.21 eV (62%) in rev-vdW-DF2, 0.19 eV (57%) in RPBE. An apparent activation energy of sticking is only a rough measure of the saddle's energy from the gas. RPBE has no dispersion term, so can put a state that dispersion binds, as it does a large adsorbed molecule, far too high. The methods' agreement is therefore also counted without it."], "members": [{"member": "AsH₃(g) → AsH₂* + H*", "r²SCAN+rVV10": 0.58, "HSE06-D3(BJ)": 0.64, "rev-vdW-DF2": 0.55, "RPBE": 0.53}, {"member": "BH₃(g) → BH₂* + H*", "note": "Its own record lists a doubt. In its lowest product a fragment is also bonded to a further atom of the surface, and other members may have missed such a form.", "r²SCAN+rVV10": 0.08, "HSE06-D3(BJ)": 0.09, "rev-vdW-DF2": 0.08, "RPBE": 0.08}, {"member": "GeH₄(g) → GeH₃* + H*", "r²SCAN+rVV10": 0.42, "HSE06-D3(BJ)": 0.47, "rev-vdW-DF2": 0.44, "RPBE": 0.34}, {"member": "PH₃(g) → PH₂* + H*", "note": "Its own record lists a doubt.", "r²SCAN+rVV10": 0.8, "HSE06-D3(BJ)": 0.87, "rev-vdW-DF2": 0.77, "RPBE": 0.74}, {"member": "SiH₂Cl₂(g) → SiHCl₂* + H*", "note": "Its own record lists a doubt.", "r²SCAN+rVV10": 0.25, "HSE06-D3(BJ)": 0.26, "rev-vdW-DF2": 0.32, "RPBE": 0.37}, {"member": "SiH₃CH₃(g) → SiH₂CH₃* + H*", "r²SCAN+rVV10": 0.36, "HSE06-D3(BJ)": 0.4, "rev-vdW-DF2": 0.42, "RPBE": 0.29}, {"member": "SiH₄(g) → SiH₃* + H*", "r²SCAN+rVV10": 0.26, "HSE06-D3(BJ)": 0.33, "rev-vdW-DF2": 0.35, "RPBE": 0.32}, {"member": "Si₂H₆(g) → Si₂H₅* + H*", "note": "Its own record lists a doubt.", "r²SCAN+rVV10": 0.2, "HSE06-D3(BJ)": 0.25, "rev-vdW-DF2": 0.28, "RPBE": 0.33}], "agreement": {"margin": 0.03, "all methods but RPBE": {"on_each_member's_sign": {"agree": 8, "disagree": 0}, "on_each_pair's_order": {"agree": 25, "disagree": 0, "too_close_to_tell": 3}}, "all methods": {"on_each_member's_sign": {"agree": 8, "disagree": 0}, "on_each_pair's_order": {"agree": 18, "disagree": 3, "too_close_to_tell": 7}}, "HSE06-D3(BJ) against r²SCAN+rVV10": {"on_each_member's_sign": {"agree": 8, "disagree": 0}, "on_each_pair's_order": {"agree": 26, "disagree": 0, "too_close_to_tell": 2}, "mean_difference": 0.045, "mean_absolute_difference_as_percent_of_the_mean_size": 12.2, "mean_absolute_difference_in_changes_between_members_as_percent_of_their_mean_size": 10.3}, "rev-vdW-DF2 against r²SCAN+rVV10": {"on_each_member's_sign": {"agree": 8, "disagree": 0}, "on_each_pair's_order": {"agree": 26, "disagree": 0, "too_close_to_tell": 2}, "mean_difference": 0.0325, "mean_absolute_difference_as_percent_of_the_mean_size": 12.9, "mean_absolute_difference_in_changes_between_members_as_percent_of_their_mean_size": 21.7}, "RPBE against r²SCAN+rVV10": {"on_each_member's_sign": {"agree": 8, "disagree": 0}, "on_each_pair's_order": {"agree": 20, "disagree": 2, "too_close_to_tell": 6}, "mean_difference": 0.00625, "mean_absolute_difference_as_percent_of_the_mean_size": 19.3, "mean_absolute_difference_in_changes_between_members_as_percent_of_their_mean_size": 37.5}}}, {"quantity": "the saddle's energy from the gas, in eV", "methods_and_checks": ["Plane-wave PAW DFT on slabs in the DFT code, with no zero-point terms. A learned potential proposed the structures, r²SCAN+rVV10 converged them, and any other method is a single point on those. This sort of step missed our check against measurements. Against 3 measured activation energies of hydrides' and HCl's sticking on Si(001) and Ge(001), with zero-point terms added and the lowest of our mechanisms for each, r²SCAN+rVV10 was off by 0.33 eV on average (98% of their mean size), and too low in each. On the same structures the error was 0.26 eV (77%) in HSE06-D3(BJ), 0.21 eV (62%) in rev-vdW-DF2, 0.19 eV (57%) in RPBE. An apparent activation energy of sticking is only a rough measure of the saddle's energy from the gas. RPBE has no dispersion term, so can put a state that dispersion binds, as it does a large adsorbed molecule, far too high. The methods' agreement is therefore also counted without it."], "members": [{"member": "AsH₃(g) → AsH₂* + H*", "r²SCAN+rVV10": -0.41, "HSE06-D3(BJ)": -0.53, "rev-vdW-DF2": -0.27, "RPBE": 0.14}, {"member": "BH₃(g) → BH₂* + H*", "note": "Its own record lists a doubt. In its lowest product a fragment is also bonded to a further atom of the surface, and other members may have missed such a form.", "r²SCAN+rVV10": -2.1, "HSE06-D3(BJ)": -2.04, "rev-vdW-DF2": -1.87, "RPBE": -1.55}, {"member": "GeH₄(g) → GeH₃* + H*", "r²SCAN+rVV10": -0.11, "HSE06-D3(BJ)": -0.18, "rev-vdW-DF2": -0.03, "RPBE": 0.34}, {"member": "PH₃(g) → PH₂* + H*", "note": "Its own record lists a doubt.", "r²SCAN+rVV10": -0.57, "HSE06-D3(BJ)": -0.61, "rev-vdW-DF2": -0.42, "RPBE": -0.02}, {"member": "SiH₂Cl₂(g) → SiHCl₂* + H*", "note": "Its own record lists a doubt.", "r²SCAN+rVV10": -0.25, "HSE06-D3(BJ)": -0.38, "rev-vdW-DF2": -0.17, "RPBE": 0.37}, {"member": "SiH₃CH₃(g) → SiH₂CH₃* + H*", "r²SCAN+rVV10": -0.3, "HSE06-D3(BJ)": -0.38, "rev-vdW-DF2": -0.18, "RPBE": 0.29}, {"member": "SiH₄(g) → SiH₃* + H*", "r²SCAN+rVV10": -0.16, "HSE06-D3(BJ)": -0.22, "rev-vdW-DF2": -0.04, "RPBE": 0.32}, {"member": "Si₂H₆(g) → Si₂H₅* + H*", "note": "Its own record lists a doubt.", "r²SCAN+rVV10": -0.43, "HSE06-D3(BJ)": -0.58, "rev-vdW-DF2": -0.32, "RPBE": 0.33}], "agreement": {"margin": 0.03, "all methods but RPBE": {"on_each_member's_sign": {"agree": 7, "disagree": 0, "too_close_to_tell": 1}, "on_each_pair's_order": {"agree": 24, "disagree": 0, "too_close_to_tell": 4}}, "all methods": {"on_each_member's_sign": {"agree": 1, "disagree": 6, "too_close_to_tell": 1}, "on_each_pair's_order": {"agree": 18, "disagree": 3, "too_close_to_tell": 7}}, "HSE06-D3(BJ) against r²SCAN+rVV10": {"on_each_member's_sign": {"agree": 8, "disagree": 0}, "on_each_pair's_order": {"agree": 25, "disagree": 0, "too_close_to_tell": 3}, "mean_difference": -0.0737, "mean_absolute_difference_as_percent_of_the_mean_size": 16.4, "mean_absolute_difference_in_changes_between_members_as_percent_of_their_mean_size": 12.7}, "rev-vdW-DF2 against r²SCAN+rVV10": {"on_each_member's_sign": {"agree": 7, "disagree": 0, "too_close_to_tell": 1}, "on_each_pair's_order": {"agree": 25, "disagree": 0, "too_close_to_tell": 3}, "mean_difference": 0.129, "mean_absolute_difference_as_percent_of_the_mean_size": 23.8, "mean_absolute_difference_in_changes_between_members_as_percent_of_their_mean_size": 9.0}, "RPBE against r²SCAN+rVV10": {"on_each_member's_sign": {"agree": 1, "disagree": 6, "too_close_to_tell": 1}, "on_each_pair's_order": {"agree": 20, "disagree": 2, "too_close_to_tell": 6}, "mean_difference": 0.569, "mean_absolute_difference_as_percent_of_the_mean_size": 105.1, "mean_absolute_difference_in_changes_between_members_as_percent_of_their_mean_size": 18.0}}}, {"quantity": "the adsorption energy, in eV", "methods_and_checks": ["Plane-wave PAW DFT on slabs in the DFT code, with no zero-point terms. A learned potential proposed the structures, r²SCAN+rVV10 converged them, and any other method is a single point on those. This sort of step missed our check against measurements. Against 3 measured activation energies of hydrides' and HCl's sticking on Si(001) and Ge(001), with zero-point terms added and the lowest of our mechanisms for each, r²SCAN+rVV10 was off by 0.33 eV on average (98% of their mean size), and too low in each. On the same structures the error was 0.26 eV (77%) in HSE06-D3(BJ), 0.21 eV (62%) in rev-vdW-DF2, 0.19 eV (57%) in RPBE. An apparent activation energy of sticking is only a rough measure of the saddle's energy from the gas. RPBE has no dispersion term, so can put a state that dispersion binds, as it does a large adsorbed molecule, far too high. The methods' agreement is therefore also counted without it."], "members": [{"member": "AsH₃(g) → AsH₂* + H*", "r²SCAN+rVV10": -0.99, "HSE06-D3(BJ)": -1.17, "rev-vdW-DF2": -0.83, "RPBE": -0.39}, {"member": "BH₃(g) → BH₂* + H*", "note": "Its own record lists a doubt. In its lowest product a fragment is also bonded to a further atom of the surface, and other members may have missed such a form.", "r²SCAN+rVV10": -2.18, "HSE06-D3(BJ)": -2.13, "rev-vdW-DF2": -1.95, "RPBE": -1.63}, {"member": "GeH₄(g) → GeH₃* + H*", "r²SCAN+rVV10": -0.53, "HSE06-D3(BJ)": -0.65, "rev-vdW-DF2": -0.47, "RPBE": 0.07}, {"member": "PH₃(g) → PH₂* + H*", "note": "Its own record lists a doubt.", "r²SCAN+rVV10": -1.36, "HSE06-D3(BJ)": -1.48, "rev-vdW-DF2": -1.19, "RPBE": -0.76}, {"member": "SiH₂Cl₂(g) → SiHCl₂* + H*", "note": "Its own record lists a doubt.", "r²SCAN+rVV10": -0.5, "HSE06-D3(BJ)": -0.65, "rev-vdW-DF2": -0.49, "RPBE": 0.16}, {"member": "SiH₃CH₃(g) → SiH₂CH₃* + H*", "r²SCAN+rVV10": -0.66, "HSE06-D3(BJ)": -0.77, "rev-vdW-DF2": -0.59, "RPBE": 0.04}, {"member": "SiH₄(g) → SiH₃* + H*", "r²SCAN+rVV10": -0.43, "HSE06-D3(BJ)": -0.55, "rev-vdW-DF2": -0.38, "RPBE": 0.15}, {"member": "Si₂H₆(g) → Si₂H₅* + H*", "note": "Its own record lists a doubt.", "r²SCAN+rVV10": -0.63, "HSE06-D3(BJ)": -0.83, "rev-vdW-DF2": -0.61, "RPBE": 0.13}], "agreement": {"margin": 0.03, "all methods but RPBE": {"on_each_member's_sign": {"agree": 8, "disagree": 0}, "on_each_pair's_order": {"agree": 26, "disagree": 0, "too_close_to_tell": 2}}, "all methods": {"on_each_member's_sign": {"agree": 3, "disagree": 5}, "on_each_pair's_order": {"agree": 21, "disagree": 2, "too_close_to_tell": 5}}, "HSE06-D3(BJ) against r²SCAN+rVV10": {"on_each_member's_sign": {"agree": 8, "disagree": 0}, "on_each_pair's_order": {"agree": 26, "disagree": 0, "too_close_to_tell": 2}, "mean_difference": -0.119, "mean_absolute_difference_as_percent_of_the_mean_size": 14.4, "mean_absolute_difference_in_changes_between_members_as_percent_of_their_mean_size": 12.2}, "rev-vdW-DF2 against r²SCAN+rVV10": {"on_each_member's_sign": {"agree": 8, "disagree": 0}, "on_each_pair's_order": {"agree": 26, "disagree": 0, "too_close_to_tell": 2}, "mean_difference": 0.0963, "mean_absolute_difference_as_percent_of_the_mean_size": 10.6, "mean_absolute_difference_in_changes_between_members_as_percent_of_their_mean_size": 14.6}, "RPBE against r²SCAN+rVV10": {"on_each_member's_sign": {"agree": 3, "disagree": 5}, "on_each_pair's_order": {"agree": 21, "disagree": 1, "too_close_to_tell": 6}, "mean_difference": 0.631, "mean_absolute_difference_as_percent_of_the_mean_size": 69.4, "mean_absolute_difference_in_changes_between_members_as_percent_of_their_mean_size": 12.5}}}, {"quantity": "the reaction energy, in eV", "methods_and_checks": ["Plane-wave PAW DFT on slabs in the DFT code, with no zero-point terms. A learned potential proposed the structures, r²SCAN+rVV10 converged them, and any other method is a single point on those. This sort of step missed our check against measurements. Against 3 measured activation energies of hydrides' and HCl's sticking on Si(001) and Ge(001), with zero-point terms added and the lowest of our mechanisms for each, r²SCAN+rVV10 was off by 0.33 eV on average (98% of their mean size), and too low in each. On the same structures the error was 0.26 eV (77%) in HSE06-D3(BJ), 0.21 eV (62%) in rev-vdW-DF2, 0.19 eV (57%) in RPBE. An apparent activation energy of sticking is only a rough measure of the saddle's energy from the gas. RPBE has no dispersion term, so can put a state that dispersion binds, as it does a large adsorbed molecule, far too high. The methods' agreement is therefore also counted without it."], "members": [{"member": "AsH₃(g) → AsH₂* + H*", "r²SCAN+rVV10": -2.5, "HSE06-D3(BJ)": -2.58, "rev-vdW-DF2": -2.26, "RPBE": -1.84}, {"member": "BH₃(g) → BH₂* + H*", "note": "Its own record lists a doubt. In its lowest product a fragment is also bonded to a further atom of the surface, and other members may have missed such a form.", "r²SCAN+rVV10": -2.44, "HSE06-D3(BJ)": -2.32, "rev-vdW-DF2": -2.21, "RPBE": -1.81}, {"member": "GeH₄(g) → GeH₃* + H*", "r²SCAN+rVV10": -2.38, "HSE06-D3(BJ)": -2.44, "rev-vdW-DF2": -2.15, "RPBE": -1.77}, {"member": "PH₃(g) → PH₂* + H*", "note": "Its own record lists a doubt.", "r²SCAN+rVV10": -2.36, "HSE06-D3(BJ)": -2.4, "rev-vdW-DF2": -2.12, "RPBE": -1.72}, {"member": "SiH₂Cl₂(g) → SiHCl₂* + H*", "note": "Its own record lists a doubt. In RPBE another of its products lies lower.", "r²SCAN+rVV10": -2.46, "HSE06-D3(BJ)": -2.6, "rev-vdW-DF2": -2.26, "RPBE": -1.58}, {"member": "SiH₃CH₃(g) → SiH₂CH₃* + H*", "r²SCAN+rVV10": -2.32, "HSE06-D3(BJ)": -2.4, "rev-vdW-DF2": -2.1, "RPBE": -1.63}, {"member": "SiH₄(g) → SiH₃* + H*", "r²SCAN+rVV10": -2.25, "HSE06-D3(BJ)": -2.3, "rev-vdW-DF2": -2.02, "RPBE": -1.66}, {"member": "Si₂H₆(g) → Si₂H₅* + H*", "note": "Its own record lists a doubt.", "r²SCAN+rVV10": -2.59, "HSE06-D3(BJ)": -2.7, "rev-vdW-DF2": -2.33, "RPBE": -1.67}], "agreement": {"margin": 0.03, "all methods but RPBE": {"on_each_member's_sign": {"agree": 8, "disagree": 0}, "on_each_pair's_order": {"agree": 20, "disagree": 3, "too_close_to_tell": 5}}, "all methods": {"on_each_member's_sign": {"agree": 8, "disagree": 0}, "on_each_pair's_order": {"agree": 9, "disagree": 12, "too_close_to_tell": 7}}, "HSE06-D3(BJ) against r²SCAN+rVV10": {"on_each_member's_sign": {"agree": 8, "disagree": 0}, "on_each_pair's_order": {"agree": 20, "disagree": 3, "too_close_to_tell": 5}, "mean_difference": -0.055, "mean_absolute_difference_as_percent_of_the_mean_size": 3.5, "mean_absolute_difference_in_changes_between_members_as_percent_of_their_mean_size": 62.6}, "rev-vdW-DF2 against r²SCAN+rVV10": {"on_each_member's_sign": {"agree": 8, "disagree": 0}, "on_each_pair's_order": {"agree": 24, "disagree": 0, "too_close_to_tell": 4}, "mean_difference": 0.231, "mean_absolute_difference_as_percent_of_the_mean_size": 9.6, "mean_absolute_difference_in_changes_between_members_as_percent_of_their_mean_size": 15.1}, "RPBE against r²SCAN+rVV10": {"on_each_member's_sign": {"agree": 8, "disagree": 0}, "on_each_pair's_order": {"agree": 15, "disagree": 8, "too_close_to_tell": 5}, "mean_difference": 0.702, "mean_absolute_difference_as_percent_of_the_mean_size": 29.1, "mean_absolute_difference_in_changes_between_members_as_percent_of_their_mean_size": 106.0}}}]}